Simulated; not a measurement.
{"formula": "CaAg(SO4)2", "space_group": "P-1", "property": "relaxed structure and formation energy", "method": {"name": "r²SCAN", "program": "dft", "known_error": "On oxides and halides in our tests, it missed measured formation enthalpies by 0.07 eV per atom and volumes by 1% on average. Its competing phases and elements may have used any of our builds. Put on one zero, their energies agreed within 0.13 meV per atom in nine of ten, but about one magnetic run in fifty ended in another state."}, "notes": ["A learned potential took the relaxation's first steps, and DFT finished it. No distortion of lower symmetry was looked for, except any that an order of spins or orbitals brings, so the crystal may be unstable against one.", "The hull is built from a list of measured and predicted phases of these elements, in the same method. Most of those were relaxed by a learned potential and then loosely by DFT, which in a few left the potential's cell as it was.", "In our tests the cohesive energies of 22 transition metals missed by 0.4 eV per atom on average, and a compound carries its elements' errors in proportion.", "A label such as O1 counts that element's sites, in the structure's order.", "The formation energy is relative to fcc Ag, fcc Ca, orthorhombic S₈ and O₂ molecules.", "Our list of phases has no other structure of this formula, so none was compared.", "Its gap is called direct or indirect in the zone of the magnetic cell, which is twice as large as the crystal's primitive cell and folds its bands.", "r²SCAN can choose the wrong magnetic order, or give one to a crystal that really has none."], "caution": "Some of these results are doubtful; see the notes after them.", "structure": {"cell": {"a": 5.144, "b": 5.374, "c": 6.623, "alpha": 77.95, "beta": 69.29, "gamma": 68.61}, "sites": [["Ag", "1a", 0, 0, 0], ["Ca", "1g", 0, 0.5, 0.5], ["S", "2i", 0.4022, 0.871, 0.3057], ["O", "2i", 0.2674, 0.2357, 0.7689], ["O", "2i", 0.2905, 0.7503, 0.1799], ["O", "2i", 0.2971, 0.7714, 0.5326], ["O", "2i", 0.3071, 0.162, 0.2645]], "relaxed_in": "r²SCAN", "before_relaxation": {"source": "a calculated one from the Alexandria database", "space_group": "P-3m1", "cell": {"a": 5.271, "c": 7.213}, "sites": [["Ag", "1a", 0, 0, 0], ["Ca", "1b", 0, 0, 0.5], ["S", "2d", "1/3", "2/3", 0.2996], ["O", "2d", "1/3", "2/3", 0.5053], ["O", "6i", 0.1776, 0.8224, 0.2367]]}}, "values": {"formation_energy_eV_per_atom": -1.666, "energy_above_hull_meV_per_atom": 36, "cohesive_energy_eV_per_atom": 4.46, "band_gap_eV": 0.83, "gap_is_direct": false, "least_direct_gap_eV": 0.88, "density_g_per_cm3": 3.56, "volume_Å3_per_atom": 13.23, "magnetic_order": "antiferromagnetic", "kind_of_order_is_decided_in_this_method": false, "net_moment_μB_per_formula_unit": 0.0, "dimensions_of_bonding": 3, "is_polar": false, "nearest_neighbours_Å": {"S–O": 1.46, "Ag–O": 2.14, "Ca–O": 2.36}, "neighbours": {"Ag": "4 O (2 at 2.14 and 2 at 2.19 Å) [AgO₄ square, angles 78 to 102°]", "Ca": "8 O at 2.36 to 2.56 Å [2 more O at 3.31 Å]", "S": "4 O (2 at 1.46 and 2 at 1.51 Å)", "O1 and O2": "1 S at 1.51 Å, 1 Ag at 2.14 to 2.19 Å (S–O–Ag 121 to 122°) and 1 Ca at 2.52 to 2.56 Å", "O3 and O4": "1 S at 1.46 Å and 1 Ca at 2.36 to 2.55 Å"}, "shortest_distances_of_other_pairs_Å": {"Ag–Ca": 3.8}, "lowest_mixture_of_other_formulas": [{"formula": "CaSO4", "space_group": "Cmcm", "share_of_atoms": 0.5, "formation_energy_eV_per_atom": -2.392, "structure_is_from": "the Materials Project"}, {"formula": "AgSO4", "space_group": "C2/c", "share_of_atoms": 0.5, "formation_energy_eV_per_atom": -1.013, "structure_is_from": "the Materials Project"}], "energy_above_that_mixture_meV_per_atom": 36}, "notes_on_the_results": {"notes": ["The crystal's relaxation began in space group P-3m1 with 12 atoms in the primitive cell, and didn't keep that symmetry.", "Through its 4 O, Ag shares edges with 2 Ca, and corners with 4 S. Through its 8 O, Ca shares edges with 2 Ag and 2 S, and corners with 4 S. Through its 4 O, S shares an edge with 1 Ca, and corners with 2 Ag and 2 Ca.", "The magnetic order is undecided, since the states that were compared may fill their orbitals differently.", "Against the structure on which the magnetic orders were first compared, the lowest one's relaxation strains the crystal by up to 6.4% and shifts atoms by up to 0.27 Å.", "The starting structure's symmetry leaves electrons in a partly filled degenerate level, so strains that split it were tried too, and led to this state.", "Without a U, the gap in r²SCAN of a compound with moments on an open d shell can be several times too narrow."]}, "run_times": {"relaxation_and_ground_state": ["The learned potential PET-MAD, first guess at the structure, which DFT may not use (12 atoms): 14 s on 4 vCPUs (AMD EPYC).", "r²SCAN single point, 10 runs (12 atoms): from 8 s (72 k-points, spin-polarised) to 15 s (144 k-points, spin-polarised, light settings) on 4 vCPUs (AMD EPYC), summing to 2.0 min.", "r²SCAN single point, 11 runs (spin-polarised): from 7 s (24 atoms, 144 k-points, light settings) to 31 s (24 atoms, 144 k-points) on 16 vCPUs (AMD EPYC), summing to 2.3 min.", "r²SCAN relaxation, 5 runs (spin-polarised): from 6 s (12 atoms, 120 k-points, 2 steps) to 61 s (12 atoms, 240 k-points, 24 steps) on 16 vCPUs (AMD EPYC), summing to 2.2 min.", "r²SCAN single point with band energies, 2 runs (24 atoms, 144 k-points, spin-polarised): 46 s (bands at 227 k-points) and 49 s (bands at 113 k-points) on 16 vCPUs (AMD EPYC).", "Together these used 1.8 vCPU-hours."]}}